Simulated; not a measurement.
{"formula": "Sc6As2PTe3", "space_group": "C2/m", "property": "plasma frequency and Fermi velocity", "method": {"name": "r²SCAN", "program": "The DFT code and BoltzTraP2 26.3.1", "known_error": "In our tests on 28 metals, its plasma frequencies missed the measured ones by 13% in the median and were mostly too high, most of all in the magnets Fe and FeSn, at 1.7 and 2.6 times the measured."}, "notes": ["The sums over the Fermi surface are at 300 K, without spin–orbit coupling. The plasma frequency is Drude's, unscreened. All electrons are taken to have one mean free path λ, which isn't calculated. Correlations that make electrons heavier are left out."], "caution": "Some of these results are doubtful; see the notes after them.", "values": {"plasma_frequency_eV": 2.92, "rms_fermi_velocity_1e5_m_per_s": 4.12, "resistivity_times_mean_free_path_1e-16_ohm_m2": 25.2, "lowest_plasma_frequency_eV": 1.94, "highest_plasma_frequency_eV": 3.57, "resistivity_times_mean_free_path_along_best_axis_1e-16_ohm_m2": 17.4, "resistivity_times_mean_free_path_along_worst_axis_1e-16_ohm_m2": 55.3}, "structure": {"cell": {"a": 17.571, "b": 3.954, "c": 8.079, "beta": 104.96}, "sites": [["Sc", "4i", 0.1534, 0, 0.0968], ["Sc", "4i", 0.1734, 0, 0.5621], ["Sc", "4i", 0.4939, 0, 0.7799], ["As", "4i", 0.3335, 0, 0.6681], ["P", "2a", 0, 0, 0], ["Te", "2c", 0, 0, 0.5], ["Te", "4i", 0.3318, 0, 0.1669]], "relaxed_in": "r²SCAN", "starting_structure": "a calculated one from the Alexandria database"}, "ground_state": {"method": "r²SCAN", "program": "dft", "energy_above_hull_meV_per_atom": 37, "magnetic_order": "none"}, "notes_on_the_results": {"notes": ["The plasma frequency is 3.57 eV along b, 3.01 at 17° from [101] and 1.94 at 24° from [10−1], with a root mean square of 2.92. On their own k-mesh, these sums have 0.43 states per eV and atom at the Fermi level.", "The resistivity times λ is 17.4 × 10⁻¹⁶ Ω m² along b, 23.0 at 17° from [101] and 55.3 at 25° from [10−1], with a harmonic mean of 25.2.", "A check of the slopes at some points suggests that the interpolation makes the plasma frequency about 5% too low."]}, "run_times": {"this_property": ["r²SCAN single point with band energies, 20 runs (12 atoms, 200 k-points): from 15 s (bands at 86 k-points) to 82 s (bands at 1,662 k-points) on 16 vCPUs (AMD EPYC), summing to 16 min.", "BoltzTraP2, band interpolation and Boltzmann transport, 4 runs (12 atoms, 5 bands): from 3 s (86 irreducible k-points) to 10 s (1,513 irreducible k-points) on 4 vCPUs (AMD EPYC), summing to 20 s.", "BoltzTraP2, band interpolation and Boltzmann transport, 2 runs (12 atoms, 5 bands): 56 s (4,521 irreducible k-points) and 8.9 min (13,300 irreducible k-points) on 32 vCPUs.", "Together these used 9.4 vCPU-hours."]}}